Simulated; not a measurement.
{"formula": "Cs2AgSbCl6", "space_group": "Fm-3m", "property": "cell", "units": {"volume": "Å³ per atom", "a": "Å"}, "notes": ["The measured volume is a single paper's, mostly at room temperature, and other papers' can differ from it by 1 or 2%.", "A calculated cell leaves out zero-point and thermal expansion, unless its method names them.", "The starting structure is a measured one from the Crystallography Open Database, with 10 atoms in the primitive cell.", "A method without structure_from relaxed the crystal itself. Its time sums all of its runs on this crystal, with any search of magnetic orders. A method with structure_from starts from that ground state, whose runs its time leaves out, and so does one with relaxed_again_from, which then relaxes the crystal by its own method. Runs on elements and free atoms, which many crystals share, are mostly left out too. Machines differ, so like runs' times can differ severalfold. K-points are counted before symmetry."], "calculated": {"the local density approximation": [{"method": "LDA", "program": "our DFT code", "values": {"volume": 27.99, "a": 10.383}, "vCPU_hours": 0.04, "longest_run": "Our DFT code, LDA relaxation (10 atoms, 3×3×3 k-mesh, 5 steps): 13 s on 4 vCPUs (Intel Xeon)"}], "GGAs": [{"method": "AM05", "program": "VASP 6.6.1", "values": {"volume": 30.53, "a": 10.689}}, {"method": "BLYP", "program": "our DFT code", "values": {"volume": 34.2, "a": 11.101}, "vCPU_hours": 0.072, "longest_run": "Our DFT code, BLYP relaxation (10 atoms, 3×3×3 k-mesh, 5 steps): 14 s on 4 vCPUs (Intel Xeon)"}, {"method": "PBE", "program": "VASP 6.6.1", "values": {"volume": 31.88, "a": 10.844}}, {"method": "PBE", "program": "our DFT code", "values": {"volume": 31.92, "a": 10.848}, "vCPU_hours": 0.066, "longest_run": "Our DFT code, PBE single point with band energies (10 atoms, 3×3×3 k-mesh, bands at 15 k-points): 18 s on 4 vCPUs (Intel Xeon)"}, {"method": "PBEsol", "program": "our DFT code", "values": {"volume": 29.55, "a": 10.573}, "vCPU_hours": 0.056, "longest_run": "Our DFT code, PBEsol single point with band energies (10 atoms, 3×3×3 k-mesh, bands at 14 k-points): 15 s on 4 vCPUs (Intel Xeon)"}, {"method": "PBEsol", "program": "VASP 6.6.1", "values": {"volume": 29.5, "a": 10.567}}, {"method": "revPBE", "program": "our DFT code", "values": {"volume": 34.13, "a": 11.093}, "vCPU_hours": 0.083, "longest_run": "Our DFT code, revPBE single point with band energies (10 atoms, 3×3×3 k-mesh, bands at 22 k-points): 23 s on 4 vCPUs (Intel Xeon)"}, {"method": "RPBE", "program": "our DFT code", "values": {"volume": 34.83, "a": 11.169}, "vCPU_hours": 0.058, "longest_run": "Our DFT code, RPBE relaxation (10 atoms, 5×5×5 k-mesh, 2 steps): 9 s on 4 vCPUs (Intel Xeon)"}], "GGAs with dispersion forces": [{"method": "BEEF-vdW", "program": "VASP 6.6.1", "values": {"volume": 33.19, "a": 10.991}}, {"method": "optB86b-vdW", "program": "VASP 6.6.1", "values": {"volume": 30.18, "a": 10.647}}, {"method": "optB88-vdW", "program": "VASP 6.6.1", "values": {"volume": 30.6, "a": 10.697}}, {"method": "PBE+D3", "program": "our DFT code", "values": {"volume": 30.56, "a": 10.692}, "vCPU_hours": 0.054, "longest_run": "Our DFT code, PBE+D3 single point with band energies (10 atoms, 3×3×3 k-mesh, bands at 14 k-points): 18 s on 4 vCPUs (Intel Xeon)"}, {"method": "rev-vdW-DF2", "program": "VASP 6.6.1", "values": {"volume": 30.35, "a": 10.668}}, {"method": "revPBE+D3", "program": "our DFT code", "values": {"volume": 31.16, "a": 10.762}, "vCPU_hours": 0.067, "longest_run": "Our DFT code, revPBE+D3 single point with band energies (10 atoms, 3×3×3 k-mesh, bands at 15 k-points): 18 s on 4 vCPUs (Intel Xeon)"}, {"method": "rVV10", "program": "VASP 6.6.1", "values": {"volume": 30.84, "a": 10.724}}, {"method": "vdW-DF-cx", "program": "VASP 6.6.1", "values": {"volume": 29.88, "a": 10.612}}, {"method": "vdW-DF2", "program": "VASP 6.6.1", "values": {"volume": 33.34, "a": 11.007}}, {"method": "vdW-DF3-opt2", "program": "VASP 6.6.1", "values": {"volume": 29.98, "a": 10.624}}], "meta-GGAs": [{"method": "LAK", "program": "VASP 6.6.1", "values": {"volume": 31.51, "a": 10.802}}, {"method": "MS2", "program": "VASP 6.6.1", "values": {"volume": 30.78, "a": 10.718}}, {"method": "revTPSS", "program": "VASP 6.6.1", "values": {"volume": 30.99, "a": 10.743}}, {"method": "r²SCAN", "program": "our DFT code", "values": {"volume": 30.71, "a": 10.71}, "vCPU_hours": 0.047, "longest_run": "Our DFT code, r²SCAN single point (10 atoms, 3×3×3 k-mesh, spin-polarised): 9 s on 4 vCPUs (Intel Xeon)"}, {"method": "r²SCAN", "program": "VASP 6.6.1", "values": {"volume": 30.71, "a": 10.71}}, {"method": "r²SCAN", "program": "ABINIT 10.8.3", "values": {"volume": 30.76, "a": 10.716}}, {"method": "r²SCAN+D3", "program": "our DFT code", "values": {"volume": 30.13, "a": 10.642}, "vCPU_hours": 0.042, "longest_run": "Our DFT code, r²SCAN+D3 single point with band energies (10 atoms, 3×3×3 k-mesh, bands at 22 k-points): 10 s on 4 vCPUs (Intel Xeon)"}, {"method": "r²SCAN+D4", "program": "our DFT code", "values": {"volume": 30.33, "a": 10.665}, "vCPU_hours": 0.043, "longest_run": "Our DFT code, r²SCAN+D4 single point with band energies (10 atoms, 3×3×3 k-mesh, bands at 22 k-points): 10 s on 4 vCPUs (Intel Xeon)"}, {"method": "r²SCAN+rVV10", "program": "our DFT code", "values": {"volume": 29.91, "a": 10.616}, "vCPU_hours": 0.062, "longest_run": "Our DFT code, r²SCAN+rVV10 relaxation (10 atoms, 3×3×3 k-mesh, 5 steps): 12 s on 4 vCPUs (AMD EPYC)"}, {"method": "r²SCAN-L", "program": "VASP 6.6.1", "values": {"volume": 30.66, "a": 10.704}}, {"method": "SCAN", "program": "VASP 6.6.1", "values": {"volume": 30.4, "a": 10.673}}], "hybrid functionals": [{"method": "B3LYP", "program": "our DFT code", "values": {"volume": 33.23, "a": 10.995}, "vCPU_hours": 0.27, "longest_run": "Our DFT code, B3LYP relaxation (10 atoms, 16 k-points, 5 steps): 30 s on 16 vCPUs (Intel Xeon)"}, {"method": "HSE06", "program": "our DFT code", "values": {"volume": 31.48, "a": 10.798}, "vCPU_hours": 0.3, "longest_run": "Our DFT code, r²SCAN single point with band energies (10 atoms, 3×3×3 k-mesh, bands at 22 k-points): 23 s on 4 vCPUs (Intel Xeon)"}, {"method": "HSE06", "program": "VASP 6.6.1", "values": {"volume": 31.48, "a": 10.799}}, {"method": "HSE06+D3", "program": "our DFT code", "values": {"volume": 29.8, "a": 10.603}, "vCPU_hours": 0.21, "longest_run": "Our DFT code, HSE06+D3 relaxation (10 atoms, 16 k-points, 4 steps): 16 s on 16 vCPUs (Intel Xeon)"}, {"method": "HSEsol", "program": "our DFT code", "values": {"volume": 29.74, "a": 10.595}, "vCPU_hours": 0.34, "longest_run": "Our DFT code, HSEsol single point with band energies (10 atoms, 3×3×3 k-mesh, bands at 3 k-points): 32 s on 16 vCPUs (Intel Xeon)"}, {"method": "PBE0", "program": "our DFT code", "values": {"volume": 31.43, "a": 10.792}, "vCPU_hours": 0.29, "longest_run": "Our DFT code, PBE0 relaxation (10 atoms, 16 k-points, 5 steps): 30 s on 16 vCPUs (AMD EPYC)"}, {"method": "r²SCAN0", "program": "our DFT code", "values": {"volume": 30.62, "a": 10.699}, "vCPU_hours": 0.25, "longest_run": "Our DFT code, r²SCAN0 relaxation (10 atoms, 16 k-points, 4 steps): 28 s on 16 vCPUs (AMD EPYC)"}, {"method": "r²SCANh", "program": "our DFT code", "values": {"volume": 30.65, "a": 10.703}, "vCPU_hours": 0.35, "longest_run": "Our DFT code, r²SCANh single point with band energies (10 atoms, 3×3×3 k-mesh, bands at 3 k-points): 36 s on 16 vCPUs (Intel Xeon)"}]}, "without_a_value": [{"methods": ["OFR2 in VASP"], "why": "Our set-up doesn't run it."}]}